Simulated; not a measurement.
{"formula": "Ti8AuSn2", "space_group": "C2/m", "property": "orbital make-up of the electronic states", "method": {"name": "r²SCAN, with Löwdin's projections of the states", "program": "our DFT code", "known_error": "In our tests on 61 crystals, our DFT code and VASP agreed within 0.05 eV on a centre and 1 point on a share nine times in ten, but another choice of orbitals often changes a share by 10 to 60% of itself, and typically moves a centre by 0.1 eV, or by 0.3 for an early metal's d and 0.7 for a metal's p."}, "notes": ["Our DFT code projects the states on free atoms' orbitals, made orthogonal by Löwdin's method, and our own script averages over energy, so counts and shares are approximate.", "A shell's centre is the mean energy of the middle 80% of its filled states, over all its element's atoms, and its marks are the means around their 10% and 90% points. Its count includes its share of the bonds, so a formally empty shell has one too.", "Energies are from the Fermi level, and states are counted down to −12 eV, or −17 for Ti 3d, Sn 5s and Sn 5p. A shell may have gaps between its marks, so its centre is a mean and needn't be a level. Weight in a distant band can pull a mark far out, and the centre too.", "Densities of states are of both spins, and are converged to about 5%, except beside narrow peaks and in dips. Those at the Fermi level are averaged over about 0.1 eV, so beside a steep edge they take in its tail.", "The rest of the states lies in shells that aren't named, such as most elements' outer s, or in no orbital, as between the atoms. Most metals' empty p shells aren't projected on, so their neighbours' counts and shares take in part of that weight.", "These states are calculated without spin–orbit coupling, which would split Au 5d and Sn 5p.", "The remaining notes are on the crystal's structure and ground state.", "r²SCAN can give a metal moments that are too large, or that the real one lacks, and can choose the wrong order."], "values": {"filled_shells": {"Ti 3d": {"electrons_per_atom": 2.9, "centre_eV": -1.24, "lower_mark_eV": -3.6, "upper_mark_eV": -0.3}, "Au 5d": {"electrons_per_atom": 9.5, "centre_eV": -5.35, "lower_mark_eV": -5.6, "upper_mark_eV": -4.2}, "Sn 5s": {"electrons_per_atom": 1.4, "centre_eV": -8.13, "lower_mark_eV": -9.0, "upper_mark_eV": -4.3}, "Sn 5p": {"electrons_per_atom": 3.3, "centre_eV": -3.02, "lower_mark_eV": -5.2, "upper_mark_eV": -1.1}}, "states_at_the_fermi_level_per_eV_per_atom": 0.7, "mean_states_per_eV_per_atom_in_ranges_from_the_fermi_level": {"−1.5 to 0 eV": 1.22, "−0.3 to 0 eV": 0.79, "0 to 0.3 eV": 0.79, "0 to 1.5 eV": 0.99}, "shares_at_the_fermi_level_percent": {"Ti 3d": 84, "Sn 5p": 3, "Au 5d": 1, "the rest": 12}, "states_at_the_fermi_level_per_eV_per_atom_of_its_element": {"Ti 3d": 0.8, "Au 5d": 0.067, "Sn 5s": 0.016, "Sn 5p": 0.11}}, "structure": {"cell": {"a": 15.693, "b": 4.658, "c": 5.402, "beta": 92.14}, "sites": [["Ti", "4i", 0.0864, 0, 0.5494], ["Ti", "4i", 0.1707, 0, 0.1167], ["Ti", "4i", 0.2669, 0, 0.6599], ["Ti", "4i", 0.4544, 0, 0.7191], ["Au", "2a", 0, 0, 0], ["Sn", "4i", 0.3525, 0, 0.1936]], "relaxed_in": "r²SCAN", "starting_structure": "a calculated one from the Alexandria database"}, "ground_state": {"method": "r²SCAN", "program": "our DFT code", "energy_above_hull_meV_per_atom": 66, "magnetic_order": "antiferromagnetic"}, "notes_on_the_results": {"notes": ["Within 1.5 eV of the Fermi level the density of states, per eV and atom and averaged over about 0.1 eV, is highest (1.78) at −0.80 eV. It stays above half of that from −1.43 to −0.38 eV. Within 1.5 eV of the Fermi level it is lowest (0.70) at the Fermi level."]}, "run_times": {"this_property": ["Our DFT code, r²SCAN single point with density of states (11 atoms, 448 k-points, 2,700-point k-mesh for the density of states, spin-polarised): 4.6 min on 16 vCPUs (AMD EPYC)."]}}